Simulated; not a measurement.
{"formula": "CsThS2F", "space_group": "P2_1/m", "property": "effective masses", "method": {"name": "r²SCAN+rVV10 without spin–orbit coupling or phonons, as the bare bands' conductivity masses, averaged over each edge's carriers at 300 K", "program": "The DFT code and BoltzTraP2 26.3.1"}, "notes": ["A carrier's mass is the harmonic mean over directions.", "The distance to the next band is the least at one k-point, among the states within 0.1 eV of the edge.", "Values are capped at 50 mₑ. A heavier mass is only rough, and the interpolation's noise can make it far too light.", "In reality an actinide's 5f bands are much changed by spin–orbit coupling and by correlation, which are left out, so the figures for any edge that is made of them are only a rough guide.", "Coordinates of k are in the reciprocal axes of the conventional cell.", "The remaining notes are on the crystal's structure and ground state.", "The gap in r²SCAN+rVV10 is typically 20 to 30% too narrow, by our tests."], "caution": "Some of these results are doubtful; see the notes after them.", "values": {"electron_mass_mₑ": 1.3, "electron_masses_by_direction_mₑ": {"along b": 0.75, "along c": 1.1, "normal to the bc plane": "over 50"}, "electron_density_of_states_mass_mₑ": 2.5, "effective_density_of_conduction_states_at_300_K_per_cm3": 1e+20, "conduction_bottom_at": "zone-boundary point k = (0.5, 0, 0)", "distance_to_the_next_conduction_band_eV": 0.21, "hole_mass_mₑ": 3.4, "hole_masses_by_direction_mₑ": {"along c": 2.1, "along b": 2.5, "normal to the bc plane": "over 50"}, "hole_density_of_states_mass_mₑ": 7.3, "effective_density_of_valence_states_at_300_K_per_cm3": 5e+20, "valence_top_at": "Γ", "distance_to_the_next_valence_band_eV": 0.03}, "structure": {"cell": {"a": 8.255, "b": 4.214, "c": 9.334, "beta": 107.63}, "sites": [["Cs", "2e", 0.2134, 0.25, 0.3045], ["Th", "2e", 0.3184, 0.25, 0.8218], ["S", "2e", 0.6739, 0.25, 0.9691], ["S", "2e", 0.6729, 0.25, 0.3649], ["F", "2e", 0.0432, 0.25, 0.7702]], "relaxed_in": "r²SCAN+rVV10", "starting_structure": "a calculated one from the Alexandria database"}, "ground_state": {"method": "r²SCAN+rVV10", "program": "dft", "energy_above_hull_meV_per_atom": 37, "magnetic_order": "none"}, "notes_on_the_results": {"notes": ["The conduction band comes within 0.02 eV of its bottom at Γ too.", "Electrons, whose edge lies at the zone-boundary point k = (0.5, 0, 0): 0.75 mₑ along b, 1.06 along c and 720 normal to the bc plane, with a harmonic mean of 1.32. Their band comes within 0.02 eV of that edge at Γ, where the gap counts as direct. Their density-of-states mass, with all bands and valleys, is 2.55 mₑ. At the edge's own wavevector, the next band lies 0.31 eV higher. Among the states within 0.1 eV of the edge, that vertical distance falls to about 0.21 eV.", "Holes, whose edge lies at Γ: 2.14 mₑ along c, 2.48 along b and 72 normal to the bc plane, with a harmonic mean of 3.39. Their density-of-states mass, with all bands and valleys, is 7.34 mₑ. At the edge's own wavevector, the next band lies 0.18 eV lower. Among the states within 0.1 eV of the edge, that vertical distance falls to about 0.03 eV."], "on_the_method": {"known_error": "We have no test on bands as narrow as its holes', whose masses depend strongly on the functional, and whose real carriers often hop as small polarons."}}, "run_times": {"this_property": ["r²SCAN+rVV10 single point with band energies, 5 runs (10 atoms, 32 k-points): from 5 s (bands at 55 k-points) to 47 s (bands at 320 k-points) on 16 vCPUs, summing to 92 s.", "BoltzTraP2, band interpolation and Boltzmann transport (10 atoms, 9 bands, 571 irreducible k-points): 7 s on 4 vCPUs (Intel Xeon).", "Together these used 25 vCPU-minutes."]}}